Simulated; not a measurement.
{"formula": "C8H12ClCu", "space_group": "P-1", "property": "effective masses", "method": {"name": "r²SCAN+rVV10 without spin–orbit coupling or phonons, as the bare bands' conductivity masses, averaged over each edge's carriers at 300 K", "program": "The DFT code and BoltzTraP2 26.3.1"}, "notes": ["A carrier's mass is the harmonic mean over directions.", "The distance to the next band is the least at one k-point, among the states within 0.1 eV of the edge.", "A density-of-states mass gives the effective density of states at 300 K, and can lie under the conductivity mass where a band isn't parabolic.", "Values are capped at 50 mₑ. A heavier mass is only rough, and the interpolation's noise can make it far too light.", "Coordinates of k are in the reciprocal axes of the conventional cell.", "The remaining notes are on the crystal's structure and ground state.", "r²SCAN binds monovalent Cu in halides too weakly against divalent Cu and the metal, by 0.3 to 0.5 eV for each Cu atom in our tests against measurement. So it makes the real CuCl, CuBr and CuI unstable, and halides with less Cu too stable.", "r²SCAN+rVV10 puts Cu's and Ag's filled d levels too high, so such a compound's gap is typically 0.6 to 1.1 eV too narrow, and can close."], "values": {"electron_mass_mₑ": 3.5, "electron_masses_by_direction_mₑ": {"at 28° from [101]": 1.5, "at 13° from [10−1]": 7.2, "at 8° from the normal to the ac plane": 19}, "electron_density_of_states_mass_mₑ": 4.6, "effective_density_of_conduction_states_at_300_K_per_cm3": 2.5e+20, "conduction_bottom_at": "zone-boundary point k = (0, 0.5, 0.5)", "distance_to_the_next_conduction_band_eV": 0.23, "hole_mass_mₑ": 29, "hole_masses_by_direction_mₑ": {"at 16° from [1−10]": 15, "at 15° from [110]": 40, "at 14° from the normal to the ab plane": "over 50"}, "hole_density_of_states_mass_mₑ": 12, "effective_density_of_valence_states_at_300_K_per_cm3": 1.1e+21, "valence_top_at": "zone-boundary point k = (0, 0.5, 0)", "distance_to_the_next_valence_band_eV": 0.0}, "structure": {"cell": {"a": 5.161, "b": 7.511, "c": 10.692, "alpha": 82.21, "beta": 87.88, "gamma": 81.47}, "sites": [["Cu", "2i", 0.2348, 0.4356, 0.077], ["C", "2i", 0.0763, 0.8687, 0.6585], ["C", "2i", 0.2023, 0.7273, 0.5728], ["C", "2i", 0.2163, 0.5267, 0.6286], ["C", "2i", 0.256, 0.9967, 0.6973], ["C", "2i", 0.4021, 0.9242, 0.8213], ["C", "2i", 0.4622, 0.4492, 0.7062], ["C", "2i", 0.4823, 0.4224, 0.2104], ["C", "2i", 0.4964, 0.2688, 0.1759], ["H", "2i", -0.0063, 0.7989, 0.744], ["H", "2i", 0.0911, 0.0485, 0.3908], ["H", "2i", 0.0429, 0.5092, 0.6886], ["H", "2i", 0.0892, 0.7476, 0.4862], ["H", "2i", 0.1404, 0.1272, 0.7112], ["H", "2i", 0.2116, 0.4428, 0.5528], ["H", "2i", 0.2668, 0.9398, 0.9016], ["H", "2i", 0.3679, 0.5762, 0.3569], ["H", "2i", 0.3997, 0.7549, 0.5429], ["H", "2i", 0.3983, 0.0244, 0.621], ["H", "2i", 0.4374, 0.3186, 0.7604], ["H", "2i", 0.4399, -0.0025, 0.1662], ["Cl", "2i", 0.026, 0.2927, 0.9471]], "relaxed_in": "r²SCAN+rVV10", "starting_structure": "a measured one from the Crystallography Open Database"}, "ground_state": {"method": "r²SCAN+rVV10", "program": "dft", "energy_above_hull_meV_per_atom": 144, "magnetic_order": "none"}, "notes_on_the_results": {"notes": ["Holes, whose edge lies at the zone-boundary point k = (0, 0.5, 0): 14.7 mₑ at 16° from [1−10], 40.0 at 15° from [110] and 100 at 14° from the normal to the ab plane, with a harmonic mean of 29.2. Their density-of-states mass, with all bands and valleys, is 12.1 mₑ. At the edge's own wavevector, the next band lies 0.11 eV lower. Among the states within 0.1 eV of the edge, that vertical distance falls to zero.", "The remaining notes are on the crystal's structure and ground state.", "Its volume ends 6% smaller than in the measured structure from which it began. The calculation leaves out thermal and zero-point expansion."], "on_the_method": {"known_error": "We have no test on crystals of molecules or on bands as narrow as its electrons' and holes', whose masses depend strongly on the functional, and whose real carriers often hop as small polarons."}}, "run_times": {"this_property": ["r²SCAN+rVV10 single point with band energies, 5 runs (44 atoms, 24 k-points): from 12 s (bands at 71 k-points) to 26 s (bands at 320 k-points) on 16 vCPUs, summing to 95 s.", "BoltzTraP2, band interpolation and Boltzmann transport (44 atoms, 5 bands, 527 irreducible k-points): 7 s on 4 vCPUs (AMD EPYC).", "Together these used 26 vCPU-minutes."]}}